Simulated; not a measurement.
{"formula": "NbRuPtCu", "space_group": "Pmmm", "property": "optical response and colour of a metal", "method": {"name": "r²SCAN", "program": "dft", "known_error": "In our tests on 21 metals, its reflectance near 633 nm missed the measured one by 4 percentage points in the median, but by 19 to 28 in copper, TiN and AuAl₂, and in an earlier test by 38 in VN."}, "notes": ["The spectrum is that of independent particles, without local fields or spin–orbit coupling. The free electrons' damping isn't calculated, but taken as 0.1 eV. The transitions between bands are smeared by 0.1 eV, and their lifetimes, which would smooth peaks and dips, are left out.", "A reflectance is a flat surface's at normal incidence, and the colour is that of its mirror reflection in daylight. They and ε are means over polarisations. The film is free-standing and has that mean ε, and the sunlight is AM1.5G. The sphere is far smaller than the wavelength, and a value for a range is a mean over photon energy.", "r²SCAN puts the filled d bands of Cu too high, so any transitions from them begin too low, in a true metal by some tenths of an eV.", "The lowest plasmon is taken as the first energy at which ε₁ rises through zero with an ε₂ under 2, or under 5 if that zero is sharp. The strongest peak of energy loss can lie far higher. Over 8 eV ε₁ often grazes zero, so the plasmon can be many eV wide, and another zero could have counted. Its energy hasn't been tested against measurement."], "structure": {"cell": {"a": 3.608, "b": 3.836, "c": 4.158}, "sites": [["Nb", "1a", 0, 0, 0], ["Ru", "1f", 0.5, 0.5, 0], ["Pt", "1d", 0.5, 0, 0.5], ["Cu", "1g", 0, 0.5, 0.5]], "relaxed_in": "r²SCAN", "starting_structure": "a calculated one from the Alexandria database"}, "values": {"unscreened_plasma_energy_of_free_electrons_eV": 3.74, "least_unscreened_plasma_energy_over_polarisations_eV": 3.44, "polarisation_of_plasmon_and_onset": "along c", "lowest_plasmon_eV": 13.78, "interband_onset_eV": null, "reflectance_percent": {"450 nm": 64, "550 nm": 64, "633 nm": 64, "650 nm": 64}, "permittivity_at_633_nm": {"ε1": 7.3, "ε2": 47}, "interband_ε2": {"0.5 eV": 31, "0.75 eV": 29, "1 eV": 38, "1.25 eV": 47, "1.5 eV": 50, "2 eV": 46, "3 eV": 26, "5 eV": 8.9}, "colour_CIELAB": {"L*": 84, "a*": 0, "b*": 0, "C*": 0}, "sunlight_absorbed_by_an_opaque_piece_percent": 37, "daylight_through_a_10_nm_film_percent": 9, "width_of_hyperbolic_range_eV": 0.0, "absorption_of_a_small_sphere_in_water_um2_per_um3": {"400 to 700 nm": 7.5, "700 to 1350 nm": 2.3}, "mean_interband_ε2_from_800_to_2500_nm": 39}, "ground_state": {"method": "r²SCAN", "program": "dft", "energy_above_hull_meV_per_atom": 60, "magnetic_order": "none"}, "notes_on_the_results": {"notes": ["The free electrons' plasma energy is 3.74 eV (3.4 along a, 3.6 along b and 4.1 along c). The plasmon is given for light polarised along c, where the crystal conducts best. That polarisation's ε₁ first rises through zero at 0.65 eV, but with an ε₂ of 37 that is too damped to count as a plasmon. The lowest zero that is sharp, or has little loss, is the plasmon at 13.78 eV.", "Up to 8 eV, the mean ε₂ of the transitions between bands has a local peak of 52 at 1.4 eV. For light polarised along c, the ε₂ of the transitions between bands is already over 1 at 0.3 eV, the lowest energy that is looked at, so no onset is given. A clear window, in which it stays under 1 just above the plasmon, is looked for only where the plasmon lies under 5 eV.", "At 633 nm, depending on the polarisation, it reflects 65% along a, 67% along b and 60% along c, a contrast of 7 points.", "The absorption of a small sphere of it in water has no strong, clear peak between 0.5 and 5 eV, but rises to 53 μm² per μm³ by 5 eV. The sphere's plasmon needs ε₁ near −3.5 and a small ε₂.", "From 2.14 eV to 2.52 eV, ε₁ is negative for one polarisation and positive for another, and that is the widest of several such stretches. But to count as hyperbolic it has to be larger in size than ε₂ in both, and no such range is 0.05 eV wide. Within that stretch it comes nearest at 2.41 eV, where ε is −4.4 + 50i along a, −5.2 + 40i along b and 3.9 + 30i along c."]}, "run_times": {"this_property": ["r²SCAN single point with independent-particle optics (4 atoms, 1,008 k-points, 504-point k-mesh for the optics, 69 bands, k·p interpolation between the k-points): 55 s on 4 vCPUs (AMD EPYC)."]}}